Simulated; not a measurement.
{"formula": "Zr2Te3", "space_group": "C2/m", "property": "relaxed structure and formation energy", "method": {"name": "r²SCAN+rVV10", "program": "dft", "known_error": "On compounds with a large volume per atom in our tests, it missed measured formation enthalpies by 0.06 eV per atom and volumes by 1.7% on average. Its competing phases and elements may have used any of our builds. Put on one zero, their energies agreed within 0.13 meV per atom in nine of ten, but about one magnetic run in fifty ended in another state."}, "notes": ["DFT took every step of the relaxation. No distortion of lower symmetry was looked for, except any that an order of spins or orbitals brings, so the crystal may be unstable against one.", "The values with spin–orbit coupling rest on a further run, with no atom moved. All the others leave it out.", "The hull is built from a list of measured and predicted phases of these elements, in the same method. Most of those were relaxed by a learned potential and then loosely by DFT, which in a few left the potential's cell as it was.", "In our tests the cohesive energies of 22 transition metals missed by 0.4 eV per atom on average, and a compound carries its elements' errors in proportion.", "The states at the Fermi level are averaged over about 0.1 eV.", "A label such as Zr1 counts that element's sites, in the structure's order.", "The formation energy is relative to ω-Zr (lower in r²SCAN+rVV10 than its usual form) and trigonal Te."], "caution": "Some of these results are doubtful; see the notes after them.", "structure": {"cell": {"a": 6.95, "b": 12.019, "c": 7.127, "beta": 109.07}, "sites": [["Zr", "2a", 0, 0, 0], ["Zr", "2d", 0, 0.5, 0.5], ["Zr", "4g", 0, 0.334, 0], ["Te", "4i", 0.2344, 0, 0.7376], ["Te", "8j", 0.2493, 0.1722, 0.2649]], "relaxed_in": "r²SCAN+rVV10", "before_relaxation": {"source": "a calculated one from the Open Quantum Materials Database", "space_group": "C2/m", "cell": {"a": 6.954, "b": 12.039, "c": 7.185, "beta": 108.93}, "sites": [["Zr", "2a", 0, 0, 0], ["Zr", "2d", 0, 0.5, 0.5], ["Zr", "4g", 0, 0.3334, 0], ["Te", "4i", 0.2344, 0, 0.7377], ["Te", "8j", 0.2497, 0.1729, 0.2662]]}}, "values": {"formation_energy_eV_per_atom": -1.034, "energy_above_hull_meV_per_atom": 45, "cohesive_energy_eV_per_atom": 4.93, "band_gap_eV": 0.0, "states_at_fermi_level_per_eV_per_atom": 0.54, "unenhanced_sommerfeld_coefficient_mJ_per_K2_per_mol_of_atoms": 1.28, "density_g_per_cm3": 6.67, "volume_Å3_per_atom": 28.13, "magnetic_order": "none", "formation_energy_with_spin_orbit_eV_per_atom": -1.026, "band_gap_with_spin_orbit_eV": 0.0, "states_at_fermi_level_with_spin_orbit_per_eV_per_atom": 0.55, "dimensions_of_bonding": 3, "is_polar": false, "nearest_neighbours_Å": {"Zr–Te": 2.85}, "neighbours": {"Zr1": "6 Te (2 at 2.85 and 4 at 2.95 Å) [ZrTe₆ octahedron, angles 86 to 94°]", "Zr2": "6 Te (4 at 2.87 and 2 at 2.88 Å) [ZrTe₆ octahedron]", "Zr3": "6 Te (2 at 2.86, 2 at 2.94 and 2 at 2.96 Å) [ZrTe₆ octahedron, angles 85 to 95°]", "Te1": "4 Zr (1 at 2.85, 1 at 2.88 and 2 at 2.94 Å)", "Te2": "4 Zr at 2.86 to 2.96 Å"}, "shortest_distances_of_other_pairs_Å": {"Zr–Zr": 3.99}, "lowest_mixture_of_other_formulas": [{"formula": "Zr5Te8", "space_group": "C2/m", "share_of_atoms": 0.867, "formation_energy_eV_per_atom": -1.08, "structure_is_by_analogy": true}, {"formula": "ZrTe", "space_group": "P-6m2", "share_of_atoms": 0.133, "formation_energy_eV_per_atom": -1.074, "structure_is_from": "the Materials Project"}], "energy_above_that_mixture_meV_per_atom": 45}, "notes_on_the_results": {"notes": ["Through their 6 Te, Zr1 and Zr3 each share edges with 8 Zr, and corners with 2 Zr (Zr–Te–Zr 175°). Through its 6 Te, Zr2 shares edges with 6 Zr, and corners with 6 Zr (Zr–Te–Zr 175°).", "Started from a learned potential's guess instead, DFT relaxes the crystal into another form, which isn't clearly lower.", "Another structure of this formula, one from the Materials Project in space group R-3, lies 43 meV per atom below the crystal. That structure has a formation energy of −1.077 eV per atom and 28.3 Å³ per atom, and is listed with 10 atoms in its primitive cell. On its own mesh of k-points, that structure's gap is zero in r²SCAN+rVV10.", "No lower state came from starting with parallel or opposed spins."]}, "run_times": {"relaxation_and_ground_state": ["The learned potential PET-MAD, first guess at the structure, which DFT may not use (10 atoms): 24 s on 4 vCPUs (AMD EPYC).", "r²SCAN+rVV10 single point, 4 runs (10 atoms): from 15 s (5×5×5 k-mesh, light settings) to 22 s (32 k-points, spin-polarised) on 4 vCPUs (AMD EPYC), summing to 68 s.", "r²SCAN+rVV10 single point, 32 runs: from 7 s (10 atoms, 5×5×5 k-mesh, spin-polarised, light settings) to 58 s (40 atoms, 40 k-points, spin-polarised, light settings) on 16 vCPUs (AMD EPYC), summing to 11 min.", "r²SCAN+rVV10 relaxation, 4 runs (10 atoms): from 9 s (135 k-points, 5 steps) to 26 s (135 k-points, spin-polarised, 5 steps) on 16 vCPUs (AMD EPYC), summing to 65 s.", "r²SCAN+rVV10 single point with band energies (10 atoms, 180 k-points, bands at 222 k-points): 13 s on 16 vCPUs (AMD EPYC).", "r²SCAN+rVV10 single point with density of states (10 atoms, 84 k-points, 672-point k-mesh for the density of states): 16 s on 16 vCPUs (AMD EPYC).", "r²SCAN+rVV10+SOC single point with density of states (10 atoms, 84 k-points, 672-point k-mesh for the density of states): 53 s on 16 vCPUs (AMD EPYC).", "Together these used 3.7 vCPU-hours."]}}